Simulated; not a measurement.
{"formula": "MoSb2O6", "space_group": "P-1", "property": "surface energy and band edges", "of": {"face": "(1 0 0)", "termination": "Sb, with O at 0.77 Å and O at 1.27 Å beneath it as cut"}, "method": {"name": "r²SCAN on a slab, with HSE06 for the band edges that are marked so", "program": "dft", "known_error": "In our tests on ten faces, ionisation energies were on average 0.4 eV off in HSE06 and 0.8 in r²SCAN, and up to 1.1 and 1.7 too low (MgO), and seven faces' affinities 0.3 and 0.4 eV off on average, and up to 0.9 and 1.2; the surface energy is untested."}, "notes": ["The cut isn't flat, but goes round some atoms.", "The cut breaks 5.5 Sb–O (2.01 to 2.42 Å) and 2.8 Mo–O (2.21 Å) bonds per nm², besides 2.8 Sb–O (2.81 Å) contacts, for the two new faces together.", "The slab is bare and stoichiometric. A learned potential (PET-OMat) chose its cut and starting positions, from which r²SCAN relaxed it, with its middle held. A reconstruction may have been missed.", "The values leave out spin–orbit coupling.", "The remaining notes are on the crystal's structure and ground state.", "The gap in r²SCAN is typically 20 to 30% too narrow, by our tests."], "values": {"surface_energy_J_per_m2": 0.45, "ionisation_energy_eV": 5.37, "electron_affinity_eV": 3.62, "ionisation_energy_hse06_eV": 5.76, "electron_affinity_hse06_eV": 3.35, "gap_at_face_eV": 1.75, "tensile_surface_stress_averaged_over_directions_N_per_m": -0.3, "outer_atoms_move_out_from_slab_middle_A": {"Sb": -0.46}}, "structure": {"cell": {"a": 7.534, "b": 7.561, "c": 10.18, "alpha": 70.37, "beta": 70.96, "gamma": 83.29}, "sites": [["Mo", "2i", 0.2229, 0.2765, 0.0152], ["Mo", "2i", 0.2725, 0.7799, -0.001], ["Sb", "2i", 0.0614, 0.1256, 0.6752], ["Sb", "2i", 0.1314, 0.5622, 0.6706], ["Sb", "2i", 0.3806, 0.9202, 0.3349], ["Sb", "2i", 0.4228, 0.3717, 0.3332], ["O", "2i", 0.0219, 0.7345, 0.9405], ["O", "2i", 0.0841, 0.728, 0.1856], ["O", "2i", 0.1278, 0.798, 0.4325], ["O", "2i", 0.1953, 0.3739, 0.5638], ["O", "2i", 0.2363, 0.0232, 0.9413], ["O", "2i", 0.2437, 0.0831, 0.183], ["O", "2i", 0.2568, 0.4689, 0.0643], ["O", "2i", 0.2724, 0.4, 0.8133], ["O", "2i", 0.3088, 0.1146, 0.4353], ["O", "2i", 0.3859, 0.6879, 0.5611], ["O", "2i", 0.3983, 0.7556, 0.8162], ["O", "2i", 0.469, 0.7628, 0.0596]], "relaxed_in": "r²SCAN", "starting_structure": "a measured one from the Crystallography Open Database", "slab": {"atoms": 108, "thickness_A": 21.4, "surface_cell": {"a": 7.56, "b": 10.18, "gamma": 70.4}}}, "ground_state": {"method": "r²SCAN", "program": "dft", "energy_above_hull_meV_per_atom": 0, "magnetic_order": "none"}, "notes_on_the_results": {"notes": ["Relaxing forms new Sb–O bonds of 1.97 Å in place of severed ones.", "Another cut of this face gives 0.37 J/m²."]}, "run_times": {"this_property": ["The learned potential PET-OMat, first guess at the structure, which DFT may not use (36 atoms): 12 s on 4 vCPUs (Intel Xeon).", "The learned potential PET-OMat, screening and relaxations of candidate slabs, 4 runs: from 2.8 min (at most 128 atoms, 1 face) to 16 min (at most 128 atoms, 12 faces) on 16 vCPUs (AMD EPYC), summing to 29 min.", "r²SCAN relaxation in a fixed cell, 8 runs (cell with vacuum): from 46 s (72 atoms, 9 k-points, 6 steps) to 86 s (108 atoms, 6 k-points, 10 steps) on 16 vCPUs, summing to 9.1 min.", "r²SCAN single point (108 atoms, 4 k-points, cell with vacuum): 4 s on one H100 GPU.", "r²SCAN single point (36 atoms, 20 k-points): 49 s on 4 vCPUs (Intel Xeon Platinum 8488C).", "r²SCAN single point, 13 runs: from 11 s (36 atoms, 3×3×3 k-mesh) to 63 s (144 atoms, 4 k-points, cell with vacuum) on 16 vCPUs, summing to 6.5 min.", "r²SCAN single point with band energies, 5 runs: from 6 s (36 atoms, 18 k-points, bands at 1 k-point) to 2.6 min (144 atoms, 4 k-points, bands at 14 k-points, cell with vacuum) on 16 vCPUs, summing to 7.5 min.", "r²SCAN single point with band energies (36 atoms, 12 k-points, bands at 1 k-point): 18 s on 4 vCPUs (AMD EPYC).", "HSE06 single point with band energies (36 atoms, 18 k-points, bands at 1 k-point): 26 s on 32 vCPUs (AMD EPYC).", "HSE06 single point, 4 runs (4 k-points, cell with vacuum): from 89 s (72 atoms) to 3.6 min (108 atoms) on 16 vCPUs (AMD EPYC), summing to 8.9 min.", "Together these used 17 vCPU-hours and 4 s of an H100.", "These runs were for 4 cuts of its faces together."]}}